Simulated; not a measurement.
{"material": "amorphous Sb₅Se₉₅", "nominal_atomic_percent": {"Sb": 5.0, "Se": 95.0}, "how_its_cells_were_made": "A learned potential (a NEP) cooled 6 melts of about 99 atoms (starting temperature 1200 K) at 0.7 K/ps, under 0.3 GPa, and another, PET-MAD, annealed them. VASP, in r²SCAN+rVV10 without spin, then relaxed each glass's atoms and volume at 0 K. The melts were cooled under a load, which was chosen to bring six trial glasses near their measured densities. So fast a quench leaves more disorder than a real glass has, and the composition may really crystallise or unmix.", "cell": "Number 4 of 6. One cell's values scatter about the glass's.", "atoms_in_the_cell": {"Sb": 6, "Se": 95}, "structure": {"method": "A learned potential's quench, last relaxed in r²SCAN+rVV10 by our DFT code.", "cubic_cell_side_angstrom": 14.717, "positions_angstrom": {"Sb": [[1.66, 1.37, 9.47], [13.33, 2.99, 12.36], [10.61, 0.89, 1.47], [2.7, 8.19, 8.08], [5.24, 11.02, 8.58], [13.34, 5.69, 7.77]], "Se": [[13.16, 1.5, 2.38], [3.46, 12.67, 7.48], [8.03, 2.02, 11.36], [12.86, 9.85, 10.09], [0.47, 7.2, 11.85], [0.98, 6.05, 6.51], [12.88, 12.63, 3.17], [8.15, 9.92, 9.93], [4.58, 3.14, 10.41], [14.44, 6.76, 2.94], [5.29, 12.73, 2.15], [9.01, 11.93, 6.54], [4.39, 4.65, 5.31], [0.37, 13.47, 14.7], [10.22, 14.28, 3.8], [0.46, 7.49, 9.55], [7.79, 5.68, 4.48], [1.59, 12.28, 10.08], [12.05, 1.43, 10.71], [7.72, 6.04, 14.09], [2.68, 5.47, 1.5], [8.02, 8.51, 11.82], [0.32, 9.11, 5.1], [10.23, 8.18, 12.52], [6.94, 0.41, 12.7], [4.79, 4.22, 1.59], [11.1, 4.44, 0.7], [6.61, 4.42, 6.06], [0.6, 5.13, 4.36], [3.84, 10.13, 4.82], [5.55, 12.39, 10.84], [1.11, 10.14, 6.94], [13.34, 9.4, 1.33], [5.84, 5.15, 13.03], [11.9, 12.2, 7.89], [10.92, 13.2, 0.34], [4.16, 3.1, 3.54], [3.0, 12.57, 2.67], [8.63, 9.63, 6.23], [14.4, 0.24, 5.58], [2.0, 0.4, 5.22], [10.28, 3.58, 2.74], [10.53, 0.21, 12.01], [9.94, 4.91, 11.6], [3.33, 1.47, 11.49], [11.42, 8.13, 9.33], [1.47, 5.16, 12.56], [9.56, 1.36, 5.2], [5.21, 1.09, 6.44], [3.77, 5.79, 8.57], [11.69, 3.01, 7.97], [9.4, 3.48, 8.23], [6.28, 14.32, 4.77], [10.65, 7.36, 2.26], [11.54, 14.49, 7.85], [11.94, 7.77, 7.04], [3.59, 9.61, 10.01], [7.96, 4.13, 2.73], [4.75, 8.58, 6.35], [10.76, 10.37, 13.38], [12.22, 5.38, 11.9], [8.14, 9.53, 3.92], [1.87, 11.93, 13.79], [10.64, 2.55, 13.97], [2.32, 8.9, 3.63], [7.91, 12.11, 10.71], [6.96, 7.32, 1.22], [0.72, 11.12, 11.93], [0.05, 3.31, 10.08], [14.51, 11.3, 2.05], [7.94, 0.51, 1.58], [7.29, 9.51, 0.56], [0.07, 14.14, 10.16], [12.25, 13.78, 13.27], [12.98, 9.8, 13.74], [4.96, 14.39, 8.25], [11.53, 11.76, 10.22], [6.69, 1.63, 14.71], [13.82, 12.7, 5.33], [9.38, 5.52, 9.39], [4.94, 6.93, 11.78], [9.26, 0.2, 7.19], [5.44, 12.38, 14.55], [12.55, 3.92, 5.97], [14.19, 3.14, 1.12], [2.21, 0.07, 2.9], [6.52, 2.16, 9.53], [1.53, 2.25, 0.26], [12.16, 6.54, 3.8], [5.73, 6.48, 9.58], [5.19, 10.08, 14.28], [2.53, 6.6, 14.25], [0.86, 0.69, 13.36], [6.67, 12.36, 5.81], [10.18, 9.63, 2.8]]}}, "density": {"method": "The volume that VASP's r²SCAN+rVV10 gave after the learned potential's quench.", "known_error": "It was about 4% under the measured density in 32 chalcogenide glasses and films.", "g_per_cm3": 4.29}, "thermal_conductivity": {"method": "Calculated by the harmonic theory of Allen and Feldman, in r²SCAN+rVV10 without spin, by our plane-wave PAW DFT code. That relaxed the cell's atoms again at its volume, to 0.003 eV/Å, and found its force constants by perturbation theory, at 300 eV and Γ. They were interpolated to 4×4×4 wavevectors. The long-ranged forces of the Born charges are left out in this cell, where the filled and empty levels at that k-point, which may be a defect's, lie within 0.5 eV, and the levels there are smeared by 0.05 eV. A mode's diffusivity sums its couplings to the others by the heat flux, and we gave that sum's delta function a Gaussian's standard deviation of 0.33 meV, which is four spacings of the lower half of the modes. The modes have Bose–Einstein statistics, and the structure is frozen at every temperature. Anharmonicity, the long free paths of sound waves, any electrons' heat and a film's interfaces are left out.", "known_error": "It usually reads low, and it failed its check on changes. For about 35 chalcogenide glasses and films at room temperature, it gave a median of about 0.75 of the measured value, and 0.6 to 1.15 for eight in ten. Most bulk selenides read about 0.7, as did Ge₂Sb₂Te₅, the best-measured film, while one laboratory's films and two Te-rich glasses mostly read high. It followed the changes among bulk Ge–Ga–Se glasses, but among like tellurides it did worse than assuming none. Other temperatures are unchecked, and many such glasses soften or crystallise below 600 K.", "at_300_k_w_per_m_k": 0.119, "along_x_y_and_z_at_300_k_w_per_m_k": [0.127, 0.109, 0.122], "by_temperature_w_per_m_k": {"100 K": 0.112, "150 K": 0.116, "200 K": 0.118, "250 K": 0.119, "300 K": 0.119, "400 K": 0.12, "500 K": 0.12, "600 K": 0.12}}, "run_times": ["r²SCAN+rVV10 relaxation, perturbation theory and Allen–Feldman sums in our DFT code (101 atoms): 2,651 s on 16 vCPUs (AMD EPYC)."]}